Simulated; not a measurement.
{"material": "amorphous Nb₀.₈Pr₀.₂O₂.₃ on GaN", "family": "amorphous insulators on GaN and silicon carbide", "design": {"channel": "GaN", "host": "Nb", "guest": "Pr", "share": 0.2, "nitrogen": 0}, "what": "one periodic stack of amorphous Nb₀.₈Pr₀.₂O₂.₃ and GaN(0001), with two interfaces", "formula": "Ga120Nb24Pr6H18N120O78", "method": "Quenched from the melt with the learned potential PET-MAD, and partly relaxed in r²SCAN (our DFT code) with the channel's inner planes held. The barriers use this stack's line-up, HSE06 edges for the channel, and dielectric-dependent PBE0 edges for the vibrating glass. The channel is two mirrored halves, whose backs are capped with hydrogen and face each other across a gap.", "check_against_measurements": {"summary": "Barriers for holes were compared with 18 photoemission values from three groups, mostly of simple oxides on GaN. A change of insulator within one group's values was 0.63 eV off, against 1.03 eV for predicting no change, but among the metal oxides alone it was hardly better than predicting no change. Barriers for electrons failed the same check (1.6 eV off, no better than no change), and oxynitrides, the interface's own dipole and the other properties are unchecked.", "properties": {"barrier for holes": {"bar": "missed, with an error in a change of 0.63 eV, where 0.5 was allowed and predicting no change gives 1.03", "least_change_taken_as_resolved": "0.65 eV"}}, "failed": {"barrier for electrons": "an error in a change of 1.63 eV, against a bar of 0.50 and 1.60 for predicting no change"}}, "known_limit": "Against 12 measured cases on GaN and SiC, ten of this method's conduction edges were within about 0.8 eV, as often high as low. MgO's was about 3 eV too low, and that of an oxide of Al and Ti 1.5 eV too high. So a change in the barrier for electrons between insulators was no better than predicting none. Where our DFT code holds a lanthanide's 4f shell in the core, it uses pslibrary's PAW files with an added f projector. That projector was set by agreement with VASP, so a repeat in VASP isn't wholly independent.", "caveats": ["The learned potential treated Pr as La. DFT has Pr with its 4f shell in the core, so the edges leave out any 4f levels.", "By our own rule, a cell is partly crystallised if its cations' strongest Bragg peak is over half a perfect crystal's. Glassy ones have 0.15 to 0.4 of it, and some lie between.", "The hybrid's gaps of these glasses can miss those of real films by about 2 eV either way. Silica's is 9.9 eV against a measured 8.9 (Afanas'ev and Stesmans, 2000), and MgO's barriers on GaN are 2.3 eV for holes and 0.1 for electrons, against a measured 1.2 and 2.8 (Supardan and colleagues, 2019)."], "quench_ps": 13.8, "partly_crystallised": false, "strongest_bragg_peak_of_the_cations": 0.295, "barriers_ev": {"electrons": 1.202, "holes": 1.005}, "r2scan_gap_at_one_k_point_ev": 2.261, "largest_force_left_ev_angstrom": 0.04, "structure_from_learned_potential": {"lattice_angstrom": [[9.567, 5.524, 0.0], [-9.567, 5.524, 0.0], [0.0, 0.0, 48.129]], "sites_fractional": [["Ga", 0.9962, 0.5019, 0.5836], ["Ga", 0.164, 0.8305, 0.5823], ["Ga", 0.9954, 0.9989, 0.5824], ["Ga", 0.1678, 0.3377, 0.5831], ["Ga", 0.3283, 0.6668, 0.5821], ["Ga", 0.3307, 0.1665, 0.5754], ["Ga", 0.4997, 0.5042, 0.5803], ["Ga", 0.6674, 0.834, 0.5837], ["Ga", 0.4978, 0.0053, 0.585], ["Ga", 0.669, 0.3379, 0.5832], ["Ga", 0.8342, 0.6706, 0.583], ["Ga", 0.831, 0.1669, 0.5845], ["N", 0.1623, 0.6654, 0.5685], ["N", 0.3304, 0.9991, 0.569], ["N", 0.1636, 0.1682, 0.5697], ["N", 0.3315, 0.502, 0.5688], ["N", 0.4988, 0.8372, 0.5716], ["N", 0.4989, 0.334, 0.5696], ["N", 0.6685, 0.6698, 0.5687], ["N", 0.8309, 0.0007, 0.5694], ["N", 0.6642, 0.1688, 0.5705], ["N", 0.8325, 0.5033, 0.569], ["N", 0.0008, 0.8358, 0.569], ["N", 0.9995, 0.3352, 0.5709], ["Ga", 0.1654, 0.6659, 0.5286], ["Ga", 0.3332, 0.9977, 0.5282], ["Ga", 0.1641, 0.1666, 0.5282], ["Ga", 0.3326, 0.5004, 0.5285], ["Ga", 0.5004, 0.8341, 0.5299], ["Ga", 0.5022, 0.3351, 0.5281], ["Ga", 0.6683, 0.6683, 0.5287], ["Ga", 0.8325, 1.0, 0.5292], ["Ga", 0.6665, 0.1668, 0.5297], ["Ga", 0.834, 0.5011, 0.529], ["Ga", 0.9999, 0.8332, 0.5289], ["Ga", 0.9993, 0.3337, 0.5297], ["N", 0.0, 0.5, 0.5157], ["N", 0.1667, 0.8333, 0.5157], ["N", 0.0, 0.0, 0.5157], ["N", 0.1667, 0.3333, 0.5157], ["N", 0.3333, 0.6667, 0.5157], ["N", 0.3333, 0.1667, 0.5157], ["N", 0.5, 0.5, 0.5157], ["N", 0.6667, 0.8333, 0.5157], ["N", 0.5, 0.0, 0.5157], ["N", 0.6667, 0.3333, 0.5157], ["N", 0.8333, 0.6667, 0.5157], ["N", 0.8333, 0.1667, 0.5157], ["Ga", 0.0, 0.5, 0.475], ["Ga", 0.1667, 0.8333, 0.475], ["Ga", 0.0, 0.0, 0.475], ["Ga", 0.1667, 0.3333, 0.475], ["Ga", 0.3333, 0.6667, 0.475], ["Ga", 0.3333, 0.1667, 0.475], ["Ga", 0.5, 0.5, 0.475], ["Ga", 0.6667, 0.8333, 0.475], ["Ga", 0.5, 0.0, 0.475], ["Ga", 0.6667, 0.3333, 0.475], ["Ga", 0.8333, 0.6667, 0.475], ["Ga", 0.8333, 0.1667, 0.475], ["N", 0.1667, 0.6667, 0.4617], ["N", 0.3333, 1.0, 0.4617], ["N", 0.1667, 0.1667, 0.4617], ["N", 0.3333, 0.5, 0.4617], ["N", 0.5, 0.8333, 0.4617], ["N", 0.5, 0.3333, 0.4617], ["N", 0.6667, 0.6667, 0.4617], ["N", 0.8333, 1.0, 0.4617], ["N", 0.6667, 0.1667, 0.4617], ["N", 0.8333, 0.5, 0.4617], ["N", 0.0, 0.8333, 0.4617], ["N", 1.0, 0.3333, 0.4617], ["Ga", 0.1667, 0.6667, 0.4211], ["Ga", 0.3333, 1.0, 0.4211], ["Ga", 0.1667, 0.1667, 0.4211], ["Ga", 0.3333, 0.5, 0.4211], ["Ga", 0.5, 0.8333, 0.4211], ["Ga", 0.5, 0.3333, 0.4211], ["Ga", 0.6667, 0.6667, 0.4211], ["Ga", 0.8333, 1.0, 0.4211], ["Ga", 0.6667, 0.1667, 0.4211], ["Ga", 0.8333, 0.5, 0.4211], ["Ga", 0.0, 0.8333, 0.4211], ["Ga", 1.0, 0.3333, 0.4211], ["N", 0.0, 0.5, 0.4078], ["N", 0.1667, 0.8333, 0.4078], ["N", 0.0, 0.0, 0.4078], ["N", 0.1667, 0.3333, 0.4078], ["N", 0.3333, 0.6667, 0.4078], ["N", 0.3333, 0.1667, 0.4078], ["N", 0.5, 0.5, 0.4078], ["N", 0.6667, 0.8333, 0.4078], ["N", 0.5, 0.0, 0.4078], ["N", 0.6667, 0.3333, 0.4078], ["N", 0.8333, 0.6667, 0.4078], ["N", 0.8333, 0.1667, 0.4078], ["Ga", 0.0, 0.5, 0.3671], ["Ga", 0.1667, 0.8333, 0.3671], ["Ga", 0.0, 0.0, 0.3671], ["Ga", 0.1667, 0.3333, 0.3671], ["Ga", 0.3333, 0.6667, 0.3671], ["Ga", 0.3333, 0.1667, 0.3671], ["Ga", 0.5, 0.5, 0.3671], ["Ga", 0.6667, 0.8333, 0.3671], ["Ga", 0.5, 0.0, 0.3671], ["Ga", 0.6667, 0.3333, 0.3671], ["Ga", 0.8333, 0.6667, 0.3671], ["Ga", 0.8333, 0.1667, 0.3671], ["N", 0.1667, 0.6667, 0.3538], ["N", 0.3333, 1.0, 0.3538], ["N", 0.1667, 0.1667, 0.3538], ["N", 0.3333, 0.5, 0.3538], ["N", 0.5, 0.8333, 0.3538], ["N", 0.5, 0.3333, 0.3538], ["N", 0.6667, 0.6667, 0.3538], ["N", 0.8333, 1.0, 0.3538], ["N", 0.6667, 0.1667, 0.3538], ["N", 0.8333, 0.5, 0.3538], ["N", 0.0, 0.8333, 0.3538], ["N", 1.0, 0.3333, 0.3538], ["H", 0.3333, 1.0, 0.3326], ["H", 0.1667, 0.1667, 0.3326], ["H", 0.3333, 0.5, 0.3326], ["H", 0.5, 0.8333, 0.3326], ["H", 0.6667, 0.6667, 0.3326], ["H", 0.6667, 0.1667, 0.3326], ["H", 0.8333, 0.5, 0.3326], ["H", 0.0, 0.8333, 0.3326], ["H", 1.0, 0.3333, 0.3326], ["Ga", 0.0001, 0.5001, 0.0016], ["Ga", 0.1643, 0.832, 0.9985], ["Ga", 0.9986, 0.9972, 0.0002], ["Ga", 0.168, 0.3356, 0.0012], ["Ga", 0.3356, 0.668, 0.9998], ["Ga", 0.3363, 0.1673, 0.9983], ["Ga", 0.4987, 0.4989, 0.0007], ["Ga", 0.6689, 0.8323, 0.0005], ["Ga", 0.4992, 0.9972, 0.9993], ["Ga", 0.6674, 0.3355, 0.0011], ["Ga", 0.8326, 0.6653, 0.9996], ["Ga", 0.8335, 0.1659, 0.002], ["N", 0.1699, 0.6688, 0.013], ["N", 0.3323, 0.9991, 0.0121], ["N", 0.1681, 0.1663, 0.012], ["N", 0.3348, 0.5021, 0.0142], ["N", 0.5023, 0.8333, 0.0134], ["N", 0.4982, 0.3324, 0.0137], ["N", 0.6663, 0.6646, 0.0133], ["N", 0.8332, 0.9986, 0.0143], ["N", 0.6648, 0.1661, 0.0128], ["N", 0.8326, 0.5007, 0.0141], ["N", 0.9987, 0.8313, 0.0132], ["N", 0.0004, 0.3333, 0.0139], ["Ga", 0.1679, 0.6678, 0.0537], ["Ga", 0.333, 0.9999, 0.0531], ["Ga", 0.1673, 0.1665, 0.0534], ["Ga", 0.3341, 0.501, 0.0543], ["Ga", 0.5004, 0.8333, 0.0538], ["Ga", 0.4992, 0.333, 0.054], ["Ga", 0.6669, 0.6664, 0.0539], ["Ga", 0.8333, 0.9993, 0.0544], ["Ga", 0.6659, 0.1662, 0.0538], ["Ga", 0.833, 0.5005, 0.0543], ["Ga", 0.9999, 0.8327, 0.0537], ["Ga", 0.0003, 0.3336, 0.0544], ["N", 0.0, 0.5, 0.0673], ["N", 0.1667, 0.8333, 0.0673], ["N", 0.0, 0.0, 0.0673], ["N", 0.1667, 0.3333, 0.0673], ["N", 0.3333, 0.6667, 0.0673], ["N", 0.3333, 0.1667, 0.0673], ["N", 0.5, 0.5, 0.0673], ["N", 0.6667, 0.8333, 0.0673], ["N", 0.5, 0.0, 0.0673], ["N", 0.6667, 0.3333, 0.0673], ["N", 0.8333, 0.6667, 0.0673], ["N", 0.8333, 0.1667, 0.0673], ["Ga", 0.0, 0.5, 0.1079], ["Ga", 0.1667, 0.8333, 0.1079], ["Ga", 0.0, 0.0, 0.1079], ["Ga", 0.1667, 0.3333, 0.1079], ["Ga", 0.3333, 0.6667, 0.1079], ["Ga", 0.3333, 0.1667, 0.1079], ["Ga", 0.5, 0.5, 0.1079], ["Ga", 0.6667, 0.8333, 0.1079], ["Ga", 0.5, 0.0, 0.1079], ["Ga", 0.6667, 0.3333, 0.1079], ["Ga", 0.8333, 0.6667, 0.1079], ["Ga", 0.8333, 0.1667, 0.1079], ["N", 0.1667, 0.6667, 0.1212], ["N", 0.3333, 1.0, 0.1212], ["N", 0.1667, 0.1667, 0.1212], ["N", 0.3333, 0.5, 0.1212], ["N", 0.5, 0.8333, 0.1212], ["N", 0.5, 0.3333, 0.1212], ["N", 0.6667, 0.6667, 0.1212], ["N", 0.8333, 1.0, 0.1212], ["N", 0.6667, 0.1667, 0.1212], ["N", 0.8333, 0.5, 0.1212], ["N", 0.0, 0.8333, 0.1212], ["N", 1.0, 0.3333, 0.1212], ["Ga", 0.1667, 0.6667, 0.1619], ["Ga", 0.3333, 1.0, 0.1619], ["Ga", 0.1667, 0.1667, 0.1619], ["Ga", 0.3333, 0.5, 0.1619], ["Ga", 0.5, 0.8333, 0.1619], ["Ga", 0.5, 0.3333, 0.1619], ["Ga", 0.6667, 0.6667, 0.1619], ["Ga", 0.8333, 1.0, 0.1619], ["Ga", 0.6667, 0.1667, 0.1619], ["Ga", 0.8333, 0.5, 0.1619], ["Ga", 0.0, 0.8333, 0.1619], ["Ga", 1.0, 0.3333, 0.1619], ["N", 0.0, 0.5, 0.1752], ["N", 0.1667, 0.8333, 0.1752], ["N", 0.0, 0.0, 0.1752], ["N", 0.1667, 0.3333, 0.1752], ["N", 0.3333, 0.6667, 0.1752], ["N", 0.3333, 0.1667, 0.1752], ["N", 0.5, 0.5, 0.1752], ["N", 0.6667, 0.8333, 0.1752], ["N", 0.5, 0.0, 0.1752], ["N", 0.6667, 0.3333, 0.1752], ["N", 0.8333, 0.6667, 0.1752], ["N", 0.8333, 0.1667, 0.1752], ["Ga", 0.0, 0.5, 0.2159], ["Ga", 0.1667, 0.8333, 0.2159], ["Ga", 0.0, 0.0, 0.2159], ["Ga", 0.1667, 0.3333, 0.2159], ["Ga", 0.3333, 0.6667, 0.2159], ["Ga", 0.3333, 0.1667, 0.2159], ["Ga", 0.5, 0.5, 0.2159], ["Ga", 0.6667, 0.8333, 0.2159], ["Ga", 0.5, 0.0, 0.2159], ["Ga", 0.6667, 0.3333, 0.2159], ["Ga", 0.8333, 0.6667, 0.2159], ["Ga", 0.8333, 0.1667, 0.2159], ["N", 0.1667, 0.6667, 0.2292], ["N", 0.3333, 1.0, 0.2292], ["N", 0.1667, 0.1667, 0.2292], ["N", 0.3333, 0.5, 0.2292], ["N", 0.5, 0.8333, 0.2292], ["N", 0.5, 0.3333, 0.2292], ["N", 0.6667, 0.6667, 0.2292], ["N", 0.8333, 1.0, 0.2292], ["N", 0.6667, 0.1667, 0.2292], ["N", 0.8333, 0.5, 0.2292], ["N", 0.0, 0.8333, 0.2292], ["N", 1.0, 0.3333, 0.2292], ["H", 0.3333, 1.0, 0.2503], ["H", 0.1667, 0.1667, 0.2503], ["H", 0.3333, 0.5, 0.2503], ["H", 0.5, 0.8333, 0.2503], ["H", 0.6667, 0.6667, 0.2503], ["H", 0.6667, 0.1667, 0.2503], ["H", 0.8333, 0.5, 0.2503], ["H", 0.0, 0.8333, 0.2503], ["H", 1.0, 0.3333, 0.2503], ["O", 0.381, 0.0543, 0.8711], ["Nb", 0.9594, 0.8679, 0.8795], ["Nb", 0.1781, 0.2621, 0.8941], ["O", 0.4135, 0.878, 0.9084], ["O", 0.6211, 0.412, 0.7484], ["O", 0.4637, 0.0301, 0.6216], ["O", 0.0021, 0.6778, 0.6619], ["O", 0.3968, 0.0793, 0.7639], ["Pr", 0.2777, 0.9759, 0.9242], ["O", 0.2109, 0.4535, 0.9072], ["O", 0.306, 0.8111, 0.6672], ["O", 0.8198, 0.666, 0.9605], ["O", 0.6206, 0.8057, 0.6747], ["O", 0.5705, 0.5846, 0.7199], ["Pr", 0.9283, 0.8087, 0.805], ["Nb", 0.5205, 0.331, 0.9378], ["O", 0.8781, 0.175, 0.823], ["Nb", 0.1599, 0.6562, 0.6452], ["O", 0.8203, 0.8256, 0.9131], ["O", 0.3958, 0.5211, 0.7635], ["O", 0.2802, 0.6471, 0.6191], ["Nb", 0.2284, 0.0311, 0.7488], ["O", 0.2821, 0.2834, 0.8606], ["O", 0.1386, 0.3192, 0.733], ["Nb", 0.1147, 0.6907, 0.7554], ["O", 0.8524, 0.6915, 0.6215], ["O", 0.1538, 0.6543, 0.9186], ["O", 0.3463, 0.1458, 0.8172], ["O", 0.7466, 0.7195, 0.7737], ["O", 0.4854, 0.9643, 0.9614], ["Nb", 0.1681, 0.2087, 0.7084], ["O", 0.7996, 0.2563, 0.8833], ["Pr", 0.8245, 0.0276, 0.6554], ["O", 0.8821, 0.5237, 0.9114], ["O", 0.1768, 0.8532, 0.7329], ["O", 0.1087, 0.9889, 0.7779], ["O", 0.8399, 0.1526, 0.964], ["Nb", 0.2716, 0.1109, 0.8506], ["O", 0.9825, 0.5178, 0.6221], ["O", 0.8679, 0.729, 0.8557], ["O", 0.0417, 0.2798, 0.869], ["O", 0.3281, 0.2162, 0.7278], ["Nb", 0.8142, 0.5039, 0.6467], ["Nb", 0.8449, 0.1324, 0.861], ["O", 0.3621, 0.6705, 0.9609], ["Nb", 0.2312, 0.5049, 0.7508], ["O", 0.1965, 0.0039, 0.658], ["Nb", 0.9537, 0.3626, 0.807], ["Nb", 0.5945, 0.1684, 0.874], ["O", 0.0735, 0.0306, 0.7201], ["O", 0.6764, 0.5596, 0.6635], ["O", 0.1635, 0.8188, 0.6205], ["O", 0.3437, 0.339, 0.9193], ["Pr", 0.5546, 0.3618, 0.7008], ["O", 0.5098, 0.5279, 0.6176], ["Nb", 0.2285, 0.3937, 0.6574], ["Nb", 0.363, 0.9954, 0.6552], ["O", 0.1568, 0.0766, 0.8942], ["Nb", 0.5107, 0.7092, 0.7079], ["O", 0.9886, 0.5175, 0.9646], ["Nb", 0.5915, 0.5528, 0.7643], ["Nb", 0.3287, 0.5024, 0.939], ["O", 0.5111, 0.6734, 0.9216], ["Nb", 0.8657, 0.0381, 0.9404], ["O", 0.4755, 0.1273, 0.6792], ["O", 0.6905, 0.3809, 0.6203], ["O", 0.3652, 0.1796, 0.9595], ["O", 0.6307, 0.5096, 0.9174], ["O", 0.9034, 0.8726, 0.6704], ["O", 0.1395, 0.4993, 0.6655], ["O", 0.2673, 0.6852, 0.7689], ["O", 0.9983, 0.4879, 0.835], ["O", 0.5328, 0.2121, 0.9114], ["O", 0.4949, 0.4963, 0.9613], ["Nb", 0.5142, 0.8541, 0.9345], ["O", 0.2, 0.3385, 0.6211], ["O", 0.8042, 0.3424, 0.7885], ["O", 0.1052, 0.4103, 0.7838], ["O", 0.6811, 0.8302, 0.9615], ["O", 0.4118, 0.5698, 0.6637], ["O", 0.672, 0.8185, 0.6221], ["O", 0.1415, 0.8277, 0.9605], ["O", 0.872, 0.9855, 0.8684], ["Pr", 0.0247, 0.4864, 0.8834], ["O", 0.6513, 0.3504, 0.9632], ["O", 0.6109, 0.2776, 0.8462], ["O", 0.7697, 0.3932, 0.6764], ["O", 0.9908, 0.9847, 0.6205], ["O", 0.0, 0.6762, 0.7846], ["O", 0.0887, 0.9585, 0.8449], ["O", 0.1992, 0.3824, 0.9639], ["O", 0.0488, 0.8104, 0.9048], ["O", 0.0691, 0.2277, 0.675], ["O", 0.3131, 0.6, 0.7164], ["Nb", 0.0069, 0.6436, 0.9373], ["O", 0.9785, 0.994, 0.9623], ["O", 0.0556, 0.5296, 0.737], ["Pr", 0.5632, 0.2625, 0.7919], ["Nb", 0.0092, 0.8557, 0.6449], ["O", 0.8233, 0.1479, 0.6214], ["O", 0.6384, 0.0388, 0.8576], ["O", 0.5749, 0.8449, 0.7312], ["O", 0.5566, 0.4626, 0.7976], ["Nb", 0.5921, 0.6541, 0.6463], ["Nb", 0.6907, 0.6793, 0.9351], ["O", 0.3248, 0.3205, 0.6802], ["O", 0.6908, 0.9819, 0.9192], ["O", 0.0011, 0.1648, 0.9168]]}, "structure_after_r2scan": {"lattice_angstrom": [[9.567, 5.524, 0.0], [-9.567, 5.524, 0.0], [0.0, 0.0, 48.129]], "sites_fractional": [["Ga", 0.9974, 0.5009, 0.5838], ["Ga", 0.1653, 0.8299, 0.5828], ["Ga", 0.996, 0.9974, 0.583], ["Ga", 0.1694, 0.3365, 0.5836], ["Ga", 0.3292, 0.6661, 0.5822], ["Ga", 0.3322, 0.1658, 0.5763], ["Ga", 0.5008, 0.5038, 0.5808], ["Ga", 0.6684, 0.8332, 0.5843], ["Ga", 0.499, 0.005, 0.5849], ["Ga", 0.6701, 0.3369, 0.5834], ["Ga", 0.8348, 0.6691, 0.5833], ["Ga", 0.8322, 0.1658, 0.5851], ["N", 0.1633, 0.6651, 0.5687], ["N", 0.3311, 0.9984, 0.5691], ["N", 0.1644, 0.1668, 0.57], ["N", 0.3326, 0.5012, 0.5689], ["N", 0.4999, 0.8364, 0.5716], ["N", 0.5002, 0.3337, 0.5697], ["N", 0.6697, 0.6696, 0.5689], ["N", 0.832, 0.9995, 0.5697], ["N", 0.6658, 0.1683, 0.5705], ["N", 0.8338, 0.5027, 0.5692], ["N", 0.0017, 0.8347, 0.5694], ["N", 0.0013, 0.3345, 0.5711], ["Ga", 0.1655, 0.6659, 0.5288], ["Ga", 0.3331, 0.9977, 0.5284], ["Ga", 0.1643, 0.1665, 0.5286], ["Ga", 0.3327, 0.5003, 0.5288], ["Ga", 0.5007, 0.8341, 0.53], ["Ga", 0.5022, 0.3349, 0.5284], ["Ga", 0.6685, 0.6684, 0.5289], ["Ga", 0.8326, 0.9998, 0.5295], ["Ga", 0.6669, 0.1668, 0.5299], ["Ga", 0.8342, 0.5011, 0.5292], ["Ga", 1.0, 0.8331, 0.5292], ["Ga", 0.9997, 0.3336, 0.53], ["N", 0.0, 0.5, 0.5157], ["N", 0.1667, 0.8333, 0.5157], ["N", 0.0, 0.0, 0.5157], ["N", 0.1667, 0.3333, 0.5157], ["N", 0.3333, 0.6667, 0.5157], ["N", 0.3333, 0.1667, 0.5157], ["N", 0.5, 0.5, 0.5157], ["N", 0.6667, 0.8333, 0.5157], ["N", 0.5, 0.0, 0.5157], ["N", 0.6667, 0.3333, 0.5157], ["N", 0.8333, 0.6667, 0.5157], ["N", 0.8333, 0.1667, 0.5157], ["Ga", 0.0, 0.5, 0.475], ["Ga", 0.1667, 0.8333, 0.475], ["Ga", 0.0, 0.0, 0.475], ["Ga", 0.1667, 0.3333, 0.475], ["Ga", 0.3333, 0.6667, 0.475], ["Ga", 0.3333, 0.1667, 0.475], ["Ga", 0.5, 0.5, 0.475], ["Ga", 0.6667, 0.8333, 0.475], ["Ga", 0.5, 0.0, 0.475], ["Ga", 0.6667, 0.3333, 0.475], ["Ga", 0.8333, 0.6667, 0.475], ["Ga", 0.8333, 0.1667, 0.475], ["N", 0.1667, 0.6667, 0.4617], ["N", 0.3333, 1.0, 0.4617], ["N", 0.1667, 0.1667, 0.4617], ["N", 0.3333, 0.5, 0.4617], ["N", 0.5, 0.8333, 0.4617], ["N", 0.5, 0.3333, 0.4617], ["N", 0.6667, 0.6667, 0.4617], ["N", 0.8333, 1.0, 0.4617], ["N", 0.6667, 0.1667, 0.4617], ["N", 0.8333, 0.5, 0.4617], ["N", 0.0, 0.8333, 0.4617], ["N", 1.0, 0.3333, 0.4617], ["Ga", 0.1667, 0.6667, 0.4211], ["Ga", 0.3333, 1.0, 0.4211], ["Ga", 0.1667, 0.1667, 0.4211], ["Ga", 0.3333, 0.5, 0.4211], ["Ga", 0.5, 0.8333, 0.4211], ["Ga", 0.5, 0.3333, 0.4211], ["Ga", 0.6667, 0.6667, 0.4211], ["Ga", 0.8333, 1.0, 0.4211], ["Ga", 0.6667, 0.1667, 0.4211], ["Ga", 0.8333, 0.5, 0.4211], ["Ga", 0.0, 0.8333, 0.4211], ["Ga", 1.0, 0.3333, 0.4211], ["N", 0.0, 0.5, 0.4078], ["N", 0.1667, 0.8333, 0.4078], ["N", 0.0, 0.0, 0.4078], ["N", 0.1667, 0.3333, 0.4078], ["N", 0.3333, 0.6667, 0.4078], ["N", 0.3333, 0.1667, 0.4078], ["N", 0.5, 0.5, 0.4078], ["N", 0.6667, 0.8333, 0.4078], ["N", 0.5, 0.0, 0.4078], ["N", 0.6667, 0.3333, 0.4078], ["N", 0.8333, 0.6667, 0.4078], ["N", 0.8333, 0.1667, 0.4078], ["Ga", 0.0, 0.5, 0.3671], ["Ga", 0.1667, 0.8333, 0.3671], ["Ga", 0.0, 0.0, 0.3671], ["Ga", 0.1667, 0.3333, 0.3671], ["Ga", 0.3333, 0.6667, 0.3671], ["Ga", 0.3333, 0.1667, 0.3671], ["Ga", 0.5, 0.5, 0.3671], ["Ga", 0.6667, 0.8333, 0.3671], ["Ga", 0.5, 0.0, 0.3671], ["Ga", 0.6667, 0.3333, 0.3671], ["Ga", 0.8333, 0.6667, 0.3671], ["Ga", 0.8333, 0.1667, 0.3671], ["N", 0.1667, 0.6667, 0.3538], ["N", 0.3333, 1.0, 0.3538], ["N", 0.1667, 0.1667, 0.3538], ["N", 0.3333, 0.5, 0.3538], ["N", 0.5, 0.8333, 0.3538], ["N", 0.5, 0.3333, 0.3538], ["N", 0.6667, 0.6667, 0.3538], ["N", 0.8333, 1.0, 0.3538], ["N", 0.6667, 0.1667, 0.3538], ["N", 0.8333, 0.5, 0.3538], ["N", 0.0, 0.8333, 0.3538], ["N", 1.0, 0.3333, 0.3538], ["H", 0.3333, 1.0, 0.3326], ["H", 0.1667, 0.1667, 0.3326], ["H", 0.3333, 0.5, 0.3326], ["H", 0.5, 0.8333, 0.3326], ["H", 0.6667, 0.6667, 0.3326], ["H", 0.6667, 0.1667, 0.3326], ["H", 0.8333, 0.5, 0.3326], ["H", 0.0, 0.8333, 0.3326], ["H", 1.0, 0.3333, 0.3326], ["Ga", 0.0005, 0.5, 0.0016], ["Ga", 0.1649, 0.8306, 0.9981], ["Ga", 0.9987, 0.9963, 0.0004], ["Ga", 0.1685, 0.3355, 0.0009], ["Ga", 0.3364, 0.6669, 0.9996], ["Ga", 0.3369, 0.1662, 0.9981], ["Ga", 0.4992, 0.4981, 0.0005], ["Ga", 0.6693, 0.8315, 0.0004], ["Ga", 0.4994, 0.9961, 0.9993], ["Ga", 0.668, 0.3351, 0.001], ["Ga", 0.833, 0.6646, 0.9997], ["Ga", 0.8341, 0.1653, 0.0015], ["N", 0.171, 0.6682, 0.013], ["N", 0.3327, 0.9982, 0.012], ["N", 0.1689, 0.1662, 0.0119], ["N", 0.3355, 0.5014, 0.014], ["N", 0.5029, 0.8324, 0.0134], ["N", 0.4986, 0.3318, 0.0136], ["N", 0.6666, 0.6641, 0.0133], ["N", 0.8334, 0.9982, 0.0143], ["N", 0.6655, 0.1655, 0.0126], ["N", 0.8329, 0.5001, 0.0142], ["N", 0.9997, 0.8304, 0.0131], ["N", 0.0008, 0.3326, 0.0137], ["Ga", 0.1681, 0.6678, 0.0535], ["Ga", 0.3329, 0.9997, 0.053], ["Ga", 0.1675, 0.1665, 0.0532], ["Ga", 0.3341, 0.5009, 0.0541], ["Ga", 0.5004, 0.8331, 0.0537], ["Ga", 0.4992, 0.3329, 0.0538], ["Ga", 0.6668, 0.6663, 0.0538], ["Ga", 0.8332, 0.9993, 0.0543], ["Ga", 0.666, 0.1662, 0.0537], ["Ga", 0.833, 0.5005, 0.0542], ["Ga", 0.0001, 0.8326, 0.0536], ["Ga", 0.0003, 0.3334, 0.0542], ["N", 0.0, 0.5, 0.0673], ["N", 0.1667, 0.8333, 0.0673], ["N", 0.0, 0.0, 0.0673], ["N", 0.1667, 0.3333, 0.0673], ["N", 0.3333, 0.6667, 0.0673], ["N", 0.3333, 0.1667, 0.0673], ["N", 0.5, 0.5, 0.0673], ["N", 0.6667, 0.8333, 0.0673], ["N", 0.5, 0.0, 0.0673], ["N", 0.6667, 0.3333, 0.0673], ["N", 0.8333, 0.6667, 0.0673], ["N", 0.8333, 0.1667, 0.0673], ["Ga", 0.0, 0.5, 0.1079], ["Ga", 0.1667, 0.8333, 0.1079], ["Ga", 0.0, 0.0, 0.1079], ["Ga", 0.1667, 0.3333, 0.1079], ["Ga", 0.3333, 0.6667, 0.1079], ["Ga", 0.3333, 0.1667, 0.1079], ["Ga", 0.5, 0.5, 0.1079], ["Ga", 0.6667, 0.8333, 0.1079], ["Ga", 0.5, 0.0, 0.1079], ["Ga", 0.6667, 0.3333, 0.1079], ["Ga", 0.8333, 0.6667, 0.1079], ["Ga", 0.8333, 0.1667, 0.1079], ["N", 0.1667, 0.6667, 0.1212], ["N", 0.3333, 1.0, 0.1212], ["N", 0.1667, 0.1667, 0.1212], ["N", 0.3333, 0.5, 0.1212], ["N", 0.5, 0.8333, 0.1212], ["N", 0.5, 0.3333, 0.1212], ["N", 0.6667, 0.6667, 0.1212], ["N", 0.8333, 1.0, 0.1212], ["N", 0.6667, 0.1667, 0.1212], ["N", 0.8333, 0.5, 0.1212], ["N", 0.0, 0.8333, 0.1212], ["N", 1.0, 0.3333, 0.1212], ["Ga", 0.1667, 0.6667, 0.1619], ["Ga", 0.3333, 1.0, 0.1619], ["Ga", 0.1667, 0.1667, 0.1619], ["Ga", 0.3333, 0.5, 0.1619], ["Ga", 0.5, 0.8333, 0.1619], ["Ga", 0.5, 0.3333, 0.1619], ["Ga", 0.6667, 0.6667, 0.1619], ["Ga", 0.8333, 1.0, 0.1619], ["Ga", 0.6667, 0.1667, 0.1619], ["Ga", 0.8333, 0.5, 0.1619], ["Ga", 0.0, 0.8333, 0.1619], ["Ga", 1.0, 0.3333, 0.1619], ["N", 0.0, 0.5, 0.1752], ["N", 0.1667, 0.8333, 0.1752], ["N", 0.0, 0.0, 0.1752], ["N", 0.1667, 0.3333, 0.1752], ["N", 0.3333, 0.6667, 0.1752], ["N", 0.3333, 0.1667, 0.1752], ["N", 0.5, 0.5, 0.1752], ["N", 0.6667, 0.8333, 0.1752], ["N", 0.5, 0.0, 0.1752], ["N", 0.6667, 0.3333, 0.1752], ["N", 0.8333, 0.6667, 0.1752], ["N", 0.8333, 0.1667, 0.1752], ["Ga", 0.0, 0.5, 0.2159], ["Ga", 0.1667, 0.8333, 0.2159], ["Ga", 0.0, 0.0, 0.2159], ["Ga", 0.1667, 0.3333, 0.2159], ["Ga", 0.3333, 0.6667, 0.2159], ["Ga", 0.3333, 0.1667, 0.2159], ["Ga", 0.5, 0.5, 0.2159], ["Ga", 0.6667, 0.8333, 0.2159], ["Ga", 0.5, 0.0, 0.2159], ["Ga", 0.6667, 0.3333, 0.2159], ["Ga", 0.8333, 0.6667, 0.2159], ["Ga", 0.8333, 0.1667, 0.2159], ["N", 0.1667, 0.6667, 0.2292], ["N", 0.3333, 1.0, 0.2292], ["N", 0.1667, 0.1667, 0.2292], ["N", 0.3333, 0.5, 0.2292], ["N", 0.5, 0.8333, 0.2292], ["N", 0.5, 0.3333, 0.2292], ["N", 0.6667, 0.6667, 0.2292], ["N", 0.8333, 1.0, 0.2292], ["N", 0.6667, 0.1667, 0.2292], ["N", 0.8333, 0.5, 0.2292], ["N", 0.0, 0.8333, 0.2292], ["N", 1.0, 0.3333, 0.2292], ["H", 0.3333, 1.0, 0.2503], ["H", 0.1667, 0.1667, 0.2503], ["H", 0.3333, 0.5, 0.2503], ["H", 0.5, 0.8333, 0.2503], ["H", 0.6667, 0.6667, 0.2503], ["H", 0.6667, 0.1667, 0.2503], ["H", 0.8333, 0.5, 0.2503], ["H", 0.0, 0.8333, 0.2503], ["H", 1.0, 0.3333, 0.2503], ["O", 0.3837, 0.0441, 0.8713], ["Nb", 0.9639, 0.8574, 0.8798], ["Nb", 0.1809, 0.2537, 0.8935], ["O", 0.4106, 0.8717, 0.909], ["O", 0.6183, 0.3898, 0.7488], ["O", 0.4643, 0.0309, 0.6212], ["O", 0.0048, 0.6722, 0.6619], ["O", 0.3976, 0.0638, 0.7638], ["Pr", 0.2838, 0.9787, 0.9246], ["O", 0.2125, 0.444, 0.9062], ["O", 0.3072, 0.8067, 0.6667], ["O", 0.8161, 0.6616, 0.9609], ["O", 0.6284, 0.8005, 0.6758], ["O", 0.5795, 0.5739, 0.7207], ["Pr", 0.9373, 0.7912, 0.8057], ["Nb", 0.5225, 0.328, 0.9374], ["O", 0.8816, 0.1636, 0.8239], ["Nb", 0.1627, 0.6488, 0.6457], ["O", 0.8235, 0.8184, 0.9133], ["O", 0.4021, 0.5056, 0.7648], ["O", 0.2835, 0.6451, 0.6192], ["Nb", 0.2295, 0.0134, 0.7485], ["O", 0.2872, 0.2744, 0.8605], ["O", 0.1496, 0.3082, 0.7326], ["Nb", 0.1222, 0.6768, 0.7564], ["O", 0.8532, 0.6869, 0.6217], ["O", 0.1561, 0.6381, 0.9184], ["O", 0.352, 0.1334, 0.8173], ["O", 0.7517, 0.6998, 0.7749], ["O", 0.4871, 0.9618, 0.9615], ["Nb", 0.1715, 0.1931, 0.7079], ["O", 0.8005, 0.2424, 0.8841], ["Pr", 0.8337, 0.0205, 0.6551], ["O", 0.8839, 0.5208, 0.9113], ["O", 0.1822, 0.8372, 0.7329], ["O", 0.1121, 0.9685, 0.7783], ["O", 0.8402, 0.148, 0.9637], ["Nb", 0.275, 0.1005, 0.8505], ["O", 0.9866, 0.516, 0.6222], ["O", 0.8749, 0.7152, 0.8566], ["O", 0.043, 0.2651, 0.8693], ["O", 0.3312, 0.1957, 0.7259], ["Nb", 0.8154, 0.5, 0.6469], ["Nb", 0.8432, 0.1162, 0.8614], ["O", 0.3638, 0.667, 0.9609], ["Nb", 0.2377, 0.4905, 0.7519], ["O", 0.1965, 0.0013, 0.659], ["Nb", 0.9575, 0.3492, 0.8072], ["Nb", 0.5955, 0.1557, 0.8741], ["O", 0.0726, 0.0178, 0.721], ["O", 0.6786, 0.5545, 0.6638], ["O", 0.1671, 0.8193, 0.621], ["O", 0.3469, 0.3351, 0.9197], ["Pr", 0.5576, 0.3546, 0.7012], ["O", 0.5163, 0.5272, 0.6178], ["Nb", 0.2335, 0.3872, 0.6579], ["Nb", 0.362, 0.9907, 0.6546], ["O", 0.163, 0.0692, 0.8942], ["Nb", 0.521, 0.7009, 0.7096], ["O", 0.9877, 0.5141, 0.9648], ["Nb", 0.5955, 0.5344, 0.7655], ["Nb", 0.33, 0.4982, 0.9385], ["O", 0.5098, 0.6684, 0.9215], ["Nb", 0.8653, 0.0322, 0.9404], ["O", 0.4757, 0.1204, 0.6787], ["O", 0.6926, 0.3768, 0.6205], ["O", 0.366, 0.1753, 0.9594], ["O", 0.6323, 0.506, 0.9172], ["O", 0.9063, 0.8612, 0.6713], ["O", 0.1428, 0.4927, 0.666], ["O", 0.2746, 0.6718, 0.77], ["O", 0.9998, 0.471, 0.8359], ["O", 0.5328, 0.2073, 0.9113], ["O", 0.4954, 0.4939, 0.9613], ["Nb", 0.5132, 0.8489, 0.9347], ["O", 0.2071, 0.3351, 0.6213], ["O", 0.807, 0.3259, 0.7887], ["O", 0.1106, 0.3949, 0.7844], ["O", 0.68, 0.8263, 0.9615], ["O", 0.4156, 0.565, 0.6639], ["O", 0.6746, 0.8185, 0.6226], ["O", 0.1462, 0.8234, 0.9601], ["O", 0.8742, 0.9711, 0.8681], ["Pr", 0.0214, 0.467, 0.884], ["O", 0.6519, 0.3478, 0.9632], ["O", 0.615, 0.2615, 0.8456], ["O", 0.7716, 0.3899, 0.6767], ["O", 0.9908, 0.9798, 0.6211], ["O", 0.0079, 0.6539, 0.7863], ["O", 0.0919, 0.9461, 0.845], ["O", 0.1994, 0.3801, 0.9635], ["O", 0.0569, 0.806, 0.9055], ["O", 0.0729, 0.2156, 0.6745], ["O", 0.3241, 0.591, 0.7179], ["Nb", 0.0139, 0.639, 0.9364], ["O", 0.9753, 0.9867, 0.9627], ["O", 0.0636, 0.516, 0.7378], ["Pr", 0.5665, 0.2448, 0.7914], ["Nb", 0.0128, 0.8499, 0.6451], ["O", 0.826, 0.1476, 0.6217], ["O", 0.6395, 0.0243, 0.8583], ["O", 0.5844, 0.832, 0.7339], ["O", 0.562, 0.445, 0.7988], ["Nb", 0.5963, 0.6521, 0.647], ["Nb", 0.6906, 0.6747, 0.9353], ["O", 0.3313, 0.316, 0.6802], ["O", 0.6904, 0.974, 0.919], ["O", 0.0041, 0.1553, 0.9169]]}, "definitions": "The barrier for holes is the channel's valence edge less the insulator's, and that for electrons is the insulator's conduction edge less the channel's. By our own rule, the glass's valence edge passes over one filled level for every 20 anions, which in oxides usually puts it 0.2 to 0.7 eV under the highest, and with nitrogen can put it further. Its conduction edge passes over up to as many empty levels that are spread over fewer than ten atoms.", "run_times": ["r²SCAN and HSE06 on the channel's crystal in our DFT code (4 atoms): 11 s on 16 vCPUs (Intel Xeon).", "melt, quench and vibrations of the glass with PET-MAD, 6 runs (99 atoms): 1,086 to 1,488 s each on 4 vCPUs (Intel Xeon).", "r²SCAN relaxation of the glass in our DFT code, 6 runs (99 atoms): 230 to 837 s each on 16 vCPUs (AMD EPYC).", "levels of the glass in our DFT code, once with HSE06 and twice with dielectric-dependent PBE0, 6 runs (99 atoms): 269 to 828 s each on 16 vCPUs (AMD EPYC, Intel Xeon).", "melt and quench of the insulator on the channel with PET-MAD, 10 runs (276 atoms): 1,212 to 19,611 s each on 16 vCPUs (AMD EPYC).", "r²SCAN relaxation of the stack in our DFT code, 10 runs (366 atoms): 498 to 903 s each on 16 vCPUs (AMD EPYC, Intel Xeon)."]}